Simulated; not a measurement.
{"formula": "TmIn3", "space_group": "Pm-3m", "property": "relaxed structure and ground state", "method": {"name": "vdW-DF3-opt2", "program": "VASP 6.6.1", "in_general": "The crystal is relaxed with density functional theory in VASP, a plane-wave PAW code, using vdW-DF3-opt2, a nonlocal van der Waals functional, with spin. DFT starts from a learned potential's guess (PET-MAD or PET-OMat) where that lies near the starting structure, and from the starting structure too where the guess goes far. A few collinear magnetic orders are tried wherever a moment survives, and the relaxation keeps the starting symmetry unless such an order lowers it. All this is at 0 K, for perfectly ordered crystals, without zero-point energy, spin–orbit coupling or a Hubbard U. VASP gives the energies, forces and stresses, and our own optimiser moves the atoms and the cell, with the stress corrected for the finite cutoff.", "caveats": ["Holding 4f in the core can leave false steps in formation energy against La and Lu, which keep it in the valence. We haven't measured them in vdW-DF3-opt2. A frozen 4f shell overstates the lanthanides' contraction. In our r²SCAN tests against measured cells, insulators' volumes were typically 2% too large with Pr or Nd and 1 to 2% too small with Dy to Tm, against 0.5% too large with Y, La or Lu.", "Our PAW files hold the 4f electrons of Tm in the core, as those of a trivalent ion, so its 4f moments and levels are left out unless a method treats that shell by name."]}, "notes": ["Tm is calculated as trivalent, with its 4f electrons held in the core, so their moment and levels are left out.", "Holding 4f in the core can leave false steps in formation energy against La and Lu, which keep it in the valence. We haven't measured them in vdW-DF3-opt2. A frozen 4f shell overstates the lanthanides' contraction. In our r²SCAN tests against measured cells, insulators' volumes were typically 2% too large with Pr or Nd and 1 to 2% too small with Dy to Tm, against 0.5% too large with Y, La or Lu."], "values": {"volume_Å3_per_atom": 23.87, "density_g_per_cm3": 8.93, "formation_energy_eV_per_atom": -0.394, "band_gap_eV": 0.0, "magnetic_order_without_4f_moments": "none"}, "structure": {"cell": {"a": 4.571}, "sites": [["Tm", "1a", 0, 0, 0], ["In", "3c", 0, 0.5, 0.5]], "relaxed_in": "vdW-DF3-opt2", "starting_structure": "a measured one from the Crystallography Open Database", "before_relaxation": {"space_group": "Pm-3m", "cell": {"a": 4.549}, "sites": [["Tm", "1a", 0, 0, 0], ["In", "3c", 0, 0.5, 0.5]]}}, "measured": ["Measured at an unlisted temperature: a = 4.549 Å (Yatsenko et al., Journal of the Less-Common Metals 90, 95, 1983; COD 1539395). The relaxed volume is 1.5% larger."], "notes_on_the_results": {"notes": ["Relaxed TmIn₃: space group Pm-3m, 4 atoms in the primitive cell, 23.87 Å³ per atom, 8.93 g/cm³", "Neighbours: Tm has 12 In at 3.23 Å [cuboctahedron]. In has 4 Tm at 3.23 Å and 8 In at 3.23 Å [cuboctahedron].", "Formation energy: −0.394 eV per atom, from hcp Tm (space group P6_3/mmc) and tetragonal In (space group I4/mmm).", "Magnetism: no moments survive from a start with parallel spins. Tm's 4f moment is left out, since its 4f electrons are held in the core.", "Band gap (vdW-DF3-opt2): none, so it is a metal. The density of states at the Fermi level, averaged over about 0.1 eV, is 0.48 per eV per atom."]}, "run_times": {"this_calculation": ["VASP, vdW-DF3-opt2 single point (4 atoms, 54 k-points, spin-polarised, light settings): 16 s on 16 vCPUs (AMD EPYC).", "The learned potential PET-OMat, finite-difference Hessian to precondition DFT's relaxation, 2 runs (4 atoms): 9 to 10 s each on 4 vCPUs (AMD EPYC).", "VASP, vdW-DF3-opt2 relaxation, 2 runs (4 atoms, 3 steps): 54 s (256 k-points) and 88 s (1,372 k-points) on 16 vCPUs (AMD EPYC).", "VASP, vdW-DF3-opt2 single point with band energies (4 atoms, 500 k-points, bands at 55 k-points): 38 s on 16 vCPUs (AMD EPYC).", "Together these used 54 vCPU-minutes."]}}